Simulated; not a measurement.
{"formula": "SrY2O4", "space_group": "Cmcm", "property": "point defect", "of": {"defect": "Sr on Y's site"}, "method": {"name": "HSE06 supercell at one k-point, with the atoms held where r²SCAN left them after a search in PBEsol, and corrected for its size", "program": "VASP 6.6.1, with our DFT code for the band gap and the permittivities, and pydefect 0.10.1 for the correction", "known_error": "This sort of defect wasn't checked systematically, but donors' levels deeper than 0.1 eV were 0.3 eV from measured ones on average, and anion vacancies' 0.5 eV; it binds localised holes less deeply than our study in r²SCAN, by up to 2 eV in the widest gaps."}, "notes": ["Charges from +3 to −1 were calculated, in a supercell of 70 atoms whose images lie 10.1 Å apart. There, at one mean-value k-point, away from Γ, VASP relaxed 15 defect structures with PBEsol, and then, with r²SCAN, the best at each charge that the defect held. A relaxation stops, often at its first step in the second functional, once it is predicted to gain under 4 meV more in the first or 8 meV in the second, and that gain is counted. One that runs out of steps may have up to 50 meV left. The size correction (after Kumagai and Oba) uses a static permittivity of 16.2 to 19.2 by axis.", "This Sr has no valence electron left to give once the defect's charge is −1, so at +1 the further holes are on the host's atoms. Only the nearest neighbours are listed, so longer bonds may be left out.", "The remaining notes are on the crystal's structure and ground state.", "The gap in r²SCAN is typically 20 to 30% too narrow, by our tests."], "caution": "Some of these results are doubtful; see the notes after them.", "values": {"host_band_gap_eV": 4.7, "stable_charges": [1, 0, -1], "further_charges_may_be_stable": true, "transition_levels": [{"charges": "+1/0", "above_valence_band_eV": 0.17, "below_conduction_band_eV": 4.53}, {"charges": "0/-1", "above_valence_band_eV": 0.67, "below_conduction_band_eV": 4.03}]}, "structure": {"cell": {"a": 3.363, "b": 11.15, "c": 11.096}, "sites": [["Sr", "4c", 0, 0.1128, 0.25], ["Y", "8f", 0, 0.3669, 0.0727], ["O", "4a", 0, 0, 0], ["O", "4c", 0, 0.4545, 0.25], ["O", "8f", 0, 0.2645, 0.6087]], "relaxed_in": "r²SCAN", "starting_structure": "a calculated one from the Alexandria database"}, "ground_state": {"method": "r²SCAN", "program": "our DFT code", "energy_above_hull_meV_per_atom": 32, "magnetic_order": "none"}, "notes_on_the_results": {"notes": ["VASP then ran HSE06 on four of the defect's structures and on the perfect cell, with the atoms held. Those are the states that were stable in r²SCAN or might become so, and the hybrid hasn't tested any other charge. The valence-band top is the perfect cell's highest level, moved by r²SCAN's step from its k-point to the true top, and the gap of 4.7 eV is HSE06's by our DFT code.", "As the Fermi level rises through the gap, the defect's charge goes from +1 to 0, then −1. (+1/0) lies 0.17 eV above the valence-band top and 4.53 eV below the conduction-band bottom. (0/−1) lies 0.67 eV above the valence-band top and 4.03 eV below the conduction-band bottom.", "Counting from the valence-band top, the study from r²SCAN's energies, in the same gap, has (0/−1) at 1.07 eV. That study's energy at a charge of 0 isn't plain r²SCAN's, whose self-interaction tends to spread a carrier. The trapped hole's energy is taken from its orbital, as calculated in the same structure without that carrier.", "At a charge of −1, it has 6 O at 2.36 to 2.53 Å, where Y had 6 O at 2.20 to 2.38 Å. At a charge of 0, with one unpaired electron and 72% of the atoms' spin on one O, it has 6 O at 2.31 to 2.60 Å, where Y had 6 O at 2.20 to 2.38 Å. At a charge of +1, it has 6 O at 2.34 to 2.50 Å, where Y had 6 O at 2.20 to 2.38 Å, and lies 0.3 Å off the site, and one O atom has moved 1.3 Å off its site, and two O have formed a bond of 1.52 Å.", "At a charge of +1, HSE06 leaves a force of 0.8 eV/Å, net of any in the perfect cell, on an atom, so that state might gain up to some tenths of an eV by relaxing. With self-interaction taken out, the study in r²SCAN traps a hole 1.07 eV from the valence-band top, at a charge of 0. Methods can differ by half an eV or more on such a carrier, even on one structure.", "No starting structure put a second hole into the first one's distortion, so a state with two may lie lower than any here, which would deepen its level or add one.", "In the study in r²SCAN, the last hole at a charge of +1 is bound hardly more deeply, if at all, than one that traps itself in the perfect crystal, which gains 0.62 eV with its self-interaction avoided. So it may belong or pass to the host, and that charge may not be stable. HSE06 often makes so wide a gap too narrow, by a few tenths of an eV or, in the widest, by over 2 eV, so levels may lie further from one edge or both than is given, and one just inside the true gap may be missed.", "The remaining notes are on the crystal's structure and ground state.", "The crystal lies 32 meV per atom above another structure of this formula, a measured one (COD 2002282) in space group Pnma."]}, "run_times": {"this_property": ["Our DFT code, r²SCAN single point (14 atoms, 48 k-points): 9 s on 4 vCPUs (AMD EPYC).", "Our DFT code, HSE06 single point with band energies (14 atoms, 24 k-points, bands at 1 k-point): 30 s on 16 vCPUs (AMD EPYC).", "Our DFT code, r²SCAN single point with band energies (14 atoms, 96 k-points, bands at 4 k-points): 13 s on 4 vCPUs (AMD EPYC).", "Our DFT code, r²SCAN DFPT Γ-point phonons, permittivity and Born charges with their ground state (14 atoms, 48 k-points, further k-points of its own for the field's response): 28 s on 16 vCPUs (AMD EPYC).", "pydefect, finite-size charge corrections, 25 runs: 2 to 3 s each on 4 vCPUs, summing to 64 s.", "Its runs, timed or not, include those on the perfect crystal, and the semilocal search for the defect's structures."]}}